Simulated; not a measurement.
{"material": "amorphous SiO₂/largely crystalline HfO₂ with an oxide layer of 75% Nd and 25% Dy", "family": "dipole layers between amorphous silica and largely crystalline hafnia", "design": {"dopant": "Dy", "codopant": "Nd", "share": 75}, "added_cations_1e14_per_cm2": {"Dy": 1.81, "Nd": 5.44}, "method": "Learned potentials made this structure. NEP89 quenched the two films, and PET-MAD relaxed them, and then, with every mass set to 25 u, melted the middle of the stack at 5000 K, held it at 3200 K for 4.5 ps, cooled it to 1400 K in 9 ps and then to 100 K, and relaxed it. r²SCAN in our DFT code at 500 eV (PAW, Γ point, dipole correction) then relaxed it for up to 12 steps, towards 0.12 eV/Å. Atoms tagged 0 stayed where the potentials put them, and those tagged 2 moved as one body. The undoped stacks' and crystalline oxides' values were calculated beforehand in our DFT code, with the same PAW files. A threshold shift is the vacuum step of a blank, which is the same stack with a layer of HfO₂, less this stack's. The learned potential is poor for open 4f shells, so it melted Y in place of Dy, and only the DFT relaxation tells the two apart. There Dy is trivalent, with its 4f electrons held in the core, so their levels are left out of the gap. The learned potential is poor for open 4f shells, so it melted La in place of Nd, and only the DFT relaxation tells the two apart. There Nd is trivalent, with its 4f electrons held in the core, so their levels are left out of the gap.", "check_against_measurements": "This method missed its check: for six elements, differences between mean shifts were 0.32 V off, where 0.25 was allowed and predicting no change gives 0.44. That supports a large change's direction, and not its size. The other quantities are unchecked. Measured with Dy alone, in other stacks: about −0.25 V from a 1 nm cap, of which an unknown share reached the interface (Van Elshocht et al., Journal of Vacuum Science and Technology B 27, 209, 2009). No measured shift was compared for Nd.", "limits": "There is no silicon channel, gate metal or fixed charge, and the layer was put at the interface by hand. The potentials have no explicit long-range electrostatics. PET-MAD's energies favour large dipoles more than r²SCAN's do, so it probably exaggerates differences between layers. The slab's free faces can set its gap. The melt's height is fixed by an assumed volume for each oxide, which the added thickness mostly repeats.", "note": "This is one small glass. Its step scatters from glass to glass by 0.6 to 1.2 V, depending on the layer, so only the mean of many is a prediction. A state's shares are as our DFT code divides it among the atoms, and another division would give other shares.", "caution": "Some of these results are doubtful; see the notes after them.", "zero_of_the_shifts": "The blank only adds HfO₂ to HfO₂, which should shift nothing, yet its vacuum step lies 0.26 ± 0.05 V from that of the stack with no layer, for an unknown cause. So the zero of these shifts is unsure by about that much, and those from the blank were mostly more negative than the measured ones.", "threshold_shift_of_all_cells_V": {"mean": -0.584, "standard_error": 0.072, "cells": 128, "mean_from_the_stack_with_no_layer": -0.319}, "r2SCAN": {"vacuum_step_hafnia_less_silica_eV": -0.169, "slab_gap_eV": 3.679, "highest_filled_state_shares": {"O": 0.96, "Si": 0.0, "Hf": 0.03, "Nd": 0.0, "Dy": 0.01}, "lowest_empty_state_shares": {"O": 0.65, "Si": 0.14, "Hf": 0.02, "Nd": 0.18, "Dy": 0.0}, "threshold_shift_V": -1.506, "largest_force_left_eV_per_angstrom": 0.113, "dopants": {"Dy": {"effective_coordination_number": 5.8, "oxygen_bond_angstrom": 2.286, "share_of_its_oxygens_on_Si": 0.17, "share_of_its_oxygens_on_Hf": 0.75}, "Nd": {"effective_coordination_number": 5.18, "oxygen_bond_angstrom": 2.402, "share_of_its_oxygens_on_Si": 0.47, "share_of_its_oxygens_on_Hf": 0.47}}, "Si_O_Si_bridges": 41, "oxygens_on_one_Si": 14, "O_O_bonds": 0}, "structure_from_the_learned_potentials": {"cell_angstrom": [10.5, 10.5, 30.0], "elements": "O O O Si O O O Si Si Si O O O O Si O O O O O O O O O O Si Si O O O Si Si O Si O O Si O O O Si Si Si O Si O O Si O O O O O O O O Si O Si O O Si Si O Si O Si Si O Si O O O Hf O O Hf O O Hf O O O Hf O O Hf Hf Hf O O Hf Hf O O O Hf Hf O O O O O O O Hf O Hf Hf Hf O O O O O O O Hf O O Hf O O Hf O Hf O O O Hf Hf O Hf O O O O O O O O Hf Hf O O O O O Nd Nd Dy O Nd O O O Nd Dy O O Nd Nd O O", "tags": "10011101101011011000001010011010111000100000101001110010001011000011011122122111111212222111221121222212211112121222111122112111111121211222212111111111111111111111", "positions_angstrom": [[2.388, 0.025, 12.345], [8.244, 7.063, 5.444], [1.873, 1.411, 7.263], [1.91, 4.527, 11.109], [1.346, 4.849, 12.578], [2.131, 6.036, 10.427], [1.326, 9.439, 7.532], [6.353, 5.274, 10.689], [10.076, 2.818, 9.907], [7.905, 9.722, 8.739], [4.808, 10.326, 11.242], [9.821, 8.393, 6.722], [7.238, 5.144, 12.008], [8.854, 4.486, 17.013], [4.308, 3.884, 6.652], [3.59, 8.169, 12.086], [8.654, 1.728, 14.245], [9.495, 9.501, 9.069], [7.973, 9.884, 5.528], [5.726, 4.216, 5.929], [7.394, 2.097, 5.796], [3.8, 10.243, 7.757], [0.806, 1.414, 13.751], [7.485, 3.846, 7.845], [7.228, 5.853, 9.461], [7.238, 3.66, 6.233], [0.405, 1.994, 7.012], [1.021, 3.442, 10.296], [5.787, 3.714, 10.36], [1.698, 5.361, 7.999], [4.976, 7.291, 12.258], [2.68, 9.256, 8.38], [3.385, 3.85, 10.884], [3.34, 9.673, 11.39], [9.458, 1.887, 11.056], [7.784, 0.582, 7.858], [1.443, 4.853, 6.468], [3.001, 4.612, 5.958], [3.386, 1.708, 14.214], [8.394, 4.509, 5.454], [8.338, 4.94, 8.703], [3.43, 1.327, 7.653], [1.965, 6.646, 8.938], [0.536, 7.417, 8.995], [6.343, 9.855, 11.507], [4.382, 4.26, 8.256], [9.176, 4.18, 9.819], [0.031, 8.687, 8.125], [7.431, 8.528, 7.701], [2.543, 9.563, 9.983], [3.103, 6.9, 15.121], [7.188, 0.397, 12.342], [0.649, 3.451, 6.376], [0.347, 5.81, 5.665], [7.04, 9.641, 10.066], [4.195, 2.248, 6.565], [9.213, 5.822, 5.98], [9.158, 5.789, 7.607], [8.26, 1.078, 15.722], [9.852, 1.128, 6.132], [5.139, 6.455, 13.641], [4.127, 2.912, 15.031], [8.248, 0.815, 6.305], [3.086, 7.684, 8.319], [8.273, 8.459, 6.285], [10.147, 2.132, 8.408], [4.307, 5.847, 14.993], [4.309, 3.39, 9.64], [3.798, 1.894, 9.125], [2.2, 0.622, 13.901], [6.232, 8.367, 12.255], [5.117, 6.31, 10.978], [9.258, 1.02, 22.28], [5.335, 9.856, 22.981], [9.971, 6.961, 19.231], [4.061, 2.714, 24.179], [5.534, 6.177, 22.668], [8.206, 9.517, 20.928], [9.665, 7.752, 21.758], [7.07, 4.06, 16.14], [1.302, 3.446, 16.195], [1.009, 4.241, 19.088], [6.165, 0.327, 18.351], [2.954, 7.74, 23.925], [3.398, 1.373, 18.776], [1.166, 4.39, 22.486], [5.428, 2.644, 22.638], [7.888, 0.977, 23.817], [0.497, 6.386, 22.468], [2.121, 9.781, 14.787], [8.015, 4.426, 14.391], [2.459, 4.428, 20.529], [2.714, 4.393, 23.788], [3.515, 9.694, 24.374], [9.156, 3.85, 21.923], [7.267, 6.927, 21.635], [0.096, 2.588, 22.745], [7.053, 0.469, 20.206], [6.134, 8.125, 23.47], [6.983, 5.964, 24.166], [3.921, 4.297, 22.143], [6.449, 4.362, 22.261], [3.696, 4.078, 18.959], [8.848, 9.498, 23.779], [1.26, 8.335, 23.016], [1.404, 7.711, 19.075], [8.626, 1.469, 19.341], [6.741, 8.996, 17.023], [2.12, 3.01, 17.87], [8.109, 7.599, 23.34], [7.289, 2.127, 16.507], [9.257, 2.647, 24.298], [1.831, 2.499, 21.052], [1.583, 2.723, 24.35], [1.685, 6.148, 24.229], [1.238, 0.731, 22.81], [2.69, 9.207, 20.273], [8.224, 7.701, 19.974], [6.13, 7.854, 18.819], [4.916, 6.133, 20.507], [10.346, 9.827, 22.217], [3.988, 7.767, 22.267], [0.29, 10.206, 20.34], [5.578, 5.779, 18.669], [6.272, 0.034, 24.556], [9.978, 0.136, 18.353], [5.531, 9.612, 20.889], [0.903, 1.612, 18.659], [7.748, 7.401, 16.07], [4.388, 8.15, 20.212], [2.108, 0.7, 20.14], [3.447, 7.384, 18.541], [8.02, 4.29, 23.664], [4.952, 8.922, 16.363], [6.552, 0.916, 22.252], [1.752, 6.353, 20.787], [7.536, 5.818, 19.165], [6.782, 2.729, 24.146], [9.413, 6.023, 23.676], [3.938, 0.918, 22.303], [4.139, 6.005, 24.187], [5.226, 2.139, 18.39], [2.814, 1.113, 23.949], [5.798, 2.226, 20.307], [5.697, 3.023, 14.602], [1.188, 9.494, 18.048], [7.536, 10.159, 15.548], [8.56, 9.087, 18.286], [8.946, 3.831, 19.38], [8.077, 6.847, 13.831], [9.613, 6.558, 16.99], [3.597, 4.414, 14.613], [1.254, 7.187, 13.539], [5.403, 5.577, 16.196], [10.183, 6.154, 14.752], [4.009, 2.658, 16.627], [10.499, 3.637, 14.522], [2.881, 8.616, 16.536], [9.817, 8.329, 12.978], [9.641, 0.902, 16.544], [7.098, 2.879, 12.781], [9.642, 0.136, 12.638], [1.195, 7.096, 17.199], [6.27, 3.916, 18.095]]}, "structure_after_r2SCAN": {"cell_angstrom": [10.5, 10.5, 30.0], "elements": "O O O Si O O O Si Si Si O O O O Si O O O O O O O O O O Si Si O O O Si Si O Si O O Si O O O Si Si Si O Si O O Si O O O O O O O O Si O Si O O Si Si O Si O Si Si O Si O O O Hf O O Hf O O Hf O O O Hf O O Hf Hf Hf O O Hf Hf O O O Hf Hf O O O O O O O Hf O Hf Hf Hf O O O O O O O Hf O O Hf O O Hf O Hf O O O Hf Hf O Hf O O O O O O O O Hf Hf O O O O O Nd Nd Dy O Nd O O O Nd Dy O O Nd Nd O O", "tags": "10011101101011011000001010011010111000100000101001110010001011000011011122122111111212222111221121222212211112121222111122112111111121211222212111111111111111111111", "positions_angstrom": [[2.338, 0.008, 12.244], [8.244, 7.063, 5.444], [1.873, 1.411, 7.263], [1.922, 4.516, 11.091], [1.344, 4.832, 12.55], [2.134, 6.031, 10.421], [1.326, 9.439, 7.532], [6.337, 5.306, 10.615], [10.092, 2.821, 9.905], [7.905, 9.722, 8.739], [4.825, 10.361, 11.264], [9.821, 8.393, 6.722], [7.281, 5.196, 11.88], [9.119, 4.233, 16.61], [4.308, 3.884, 6.652], [3.646, 8.173, 12.057], [8.743, 1.776, 14.142], [9.495, 9.501, 9.069], [7.973, 9.884, 5.528], [5.726, 4.216, 5.929], [7.394, 2.097, 5.796], [3.8, 10.243, 7.757], [0.853, 1.427, 13.684], [7.485, 3.846, 7.845], [7.206, 5.875, 9.376], [7.238, 3.66, 6.233], [0.405, 1.994, 7.012], [1.042, 3.449, 10.242], [5.804, 3.72, 10.328], [1.698, 5.361, 7.999], [5.058, 7.328, 12.182], [2.68, 9.256, 8.38], [3.399, 3.855, 10.875], [3.368, 9.673, 11.372], [9.481, 1.912, 11.074], [7.784, 0.582, 7.858], [1.443, 4.853, 6.468], [3.001, 4.612, 5.958], [3.512, 1.666, 13.958], [8.394, 4.509, 5.454], [8.338, 4.94, 8.703], [3.43, 1.327, 7.653], [1.965, 6.646, 8.938], [0.536, 7.417, 8.995], [6.373, 9.9, 11.486], [4.382, 4.26, 8.256], [9.167, 4.176, 9.823], [0.031, 8.687, 8.125], [7.431, 8.528, 7.701], [2.571, 9.554, 9.968], [3.228, 6.803, 14.886], [7.284, 0.433, 12.252], [0.649, 3.451, 6.376], [0.347, 5.81, 5.665], [6.99, 9.666, 10.012], [4.195, 2.248, 6.565], [9.213, 5.822, 5.98], [9.158, 5.789, 7.607], [8.359, 0.991, 15.551], [9.852, 1.128, 6.132], [5.328, 6.46, 13.513], [4.344, 2.844, 14.712], [8.248, 0.815, 6.305], [3.086, 7.684, 8.319], [8.273, 8.459, 6.285], [10.147, 2.132, 8.408], [4.457, 5.774, 14.776], [4.316, 3.384, 9.638], [3.798, 1.894, 9.125], [2.254, 0.639, 13.788], [6.311, 8.395, 12.18], [5.118, 6.353, 10.884], [9.589, 0.862, 21.943], [5.665, 9.698, 22.644], [10.327, 6.686, 19.037], [4.392, 2.556, 23.842], [5.864, 6.019, 22.331], [8.577, 9.379, 20.466], [9.982, 7.622, 21.452], [7.233, 3.935, 15.85], [1.662, 3.411, 15.919], [1.247, 4.048, 18.82], [6.547, 0.106, 18.041], [3.285, 7.581, 23.588], [3.776, 1.225, 18.407], [1.497, 4.232, 22.148], [5.758, 2.485, 22.301], [8.219, 0.819, 23.479], [0.827, 6.228, 22.131], [2.232, 9.81, 14.688], [8.17, 4.402, 14.118], [2.762, 4.256, 20.22], [3.045, 4.234, 23.451], [3.846, 9.536, 24.036], [9.491, 3.692, 21.551], [7.61, 6.752, 21.29], [0.426, 2.43, 22.408], [7.37, 0.347, 19.901], [6.464, 7.967, 23.133], [7.313, 5.806, 23.829], [4.251, 4.139, 21.806], [6.779, 4.204, 21.924], [3.95, 4.027, 18.618], [9.179, 9.34, 23.442], [1.59, 8.176, 22.678], [1.712, 7.513, 18.752], [8.96, 1.35, 19.041], [6.952, 8.839, 16.732], [2.445, 2.888, 17.555], [8.44, 7.44, 23.003], [7.275, 1.962, 16.315], [9.588, 2.488, 23.961], [2.172, 2.307, 20.678], [1.914, 2.564, 24.013], [2.015, 5.99, 23.892], [1.569, 0.573, 22.473], [3.014, 9.047, 19.948], [8.587, 7.508, 19.667], [6.373, 7.73, 18.472], [5.269, 5.995, 20.181], [10.676, 9.669, 21.88], [4.318, 7.609, 21.93], [0.605, 10.085, 20.014], [5.802, 5.657, 18.308], [6.602, -0.124, 24.219], [10.265, -0.044, 18.076], [5.886, 9.435, 20.566], [1.239, 1.417, 18.238], [7.832, 7.205, 15.776], [4.705, 8.002, 19.886], [2.444, 0.522, 19.72], [3.739, 7.184, 18.206], [8.351, 4.132, 23.326], [5.185, 8.849, 16.032], [6.882, 0.757, 21.915], [2.106, 6.193, 20.478], [7.908, 5.761, 18.623], [7.112, 2.571, 23.809], [9.743, 5.865, 23.339], [4.268, 0.759, 21.965], [4.47, 5.847, 23.85], [5.61, 1.953, 17.985], [3.144, 0.955, 23.612], [6.125, 2.066, 19.921], [5.91, 2.918, 14.254], [1.55, 9.369, 17.805], [7.793, 10.027, 15.23], [9.0, 8.739, 17.832], [9.341, 3.687, 19.029], [8.225, 6.765, 13.611], [9.701, 6.482, 16.808], [3.831, 4.346, 14.293], [1.306, 7.102, 13.466], [5.545, 5.454, 15.972], [10.254, 6.07, 14.596], [4.325, 2.59, 16.311], [10.551, 3.612, 14.511], [3.104, 8.549, 16.274], [9.922, 8.332, 12.873], [9.746, 0.861, 16.357], [7.377, 2.898, 12.512], [9.683, 0.113, 12.705], [1.34, 7.025, 16.876], [6.535, 3.821, 17.809]]}, "notes_on_the_results": {"known_limit": "Where our DFT code holds a lanthanide's 4f shell in the core, it uses pslibrary's PAW files with an added f projector. That projector was set by agreement with VASP, so a repeat in VASP isn't wholly independent. "}, "run_times": ["melt and quench of 2 cells with the learned potential PET-MAD, 64 runs (164 atoms): 2,217 to 6,336 s each on 4 vCPUs (AMD EPYC, Intel Xeon).", "r²SCAN relaxation in our DFT code, 128 runs (164 atoms): 153 to 1,060 s each on 16 vCPUs (AMD EPYC, Intel Xeon).", "HSE06 single point in our DFT code, 4 runs (164 atoms): 430 to 1,171 s each on 16 vCPUs (AMD EPYC, Intel Xeon)."]}